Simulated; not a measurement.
{"formula": "C15H11N3O6", "space_group": "P-1", "property": "band gap", "method": {"name": "HSE06, without phonons or spin–orbit coupling, but for the values that name the coupling", "program": "dft", "known_error": ""}, "notes": ["HSE06's band edges were sought on its k-mesh, at points where the ground state's bands lie at or near their edges, and where its own levels pointed to a narrower gap. So a place that symmetry doesn't fix is usually taken from those bands, and is only rough.", "Coordinates of k are in the reciprocal axes of the conventional cell."], "values": {"band_gap_eV": 3.72, "gap_type": "indirect, but nearly direct", "valence_top_at": "zone-boundary point k = (0.5, −0.5, 0)", "conduction_bottom_at": "zone-boundary point k = (0, 0.5, 0)", "least_direct_gap_eV": 3.75, "least_direct_gap_at": "near k = (0.18, 0.35, −0.03)", "band_gap_with_spin_orbit_eV": 3.72}, "structure": {"cell": {"a": 8.016, "b": 9.01, "c": 9.73, "alpha": 98.37, "beta": 93.82, "gamma": 97.32}, "sites": [["C", "2i", 0.0039, 0.4731, 0.1891], ["C", "2i", 0.013, 0.3183, 0.188], ["C", "2i", 0.0635, 0.7617, 0.7162], ["C", "2i", 0.0837, 0.4458, 0.7147], ["C", "2i", 0.1534, 0.6809, 0.6211], ["C", "2i", 0.1633, 0.5263, 0.6203], ["C", "2i", 0.2818, 0.026, 0.1129], ["C", "2i", 0.2985, 0.0525, 0.9781], ["C", "2i", 0.3063, 0.6037, 0.4516], ["C", "2i", 0.3354, 0.0919, 0.3739], ["C", "2i", 0.3492, 0.1301, 0.2296], ["C", "2i", 0.3828, 0.1913, 0.957], ["C", "2i", 0.3966, 0.2274, 0.8131], ["C", "2i", 0.4363, 0.2667, 0.2056], ["C", "2i", 0.4528, 0.2979, 0.0713], ["H", "2i", 0.0691, 0.5319, 0.1146], ["H", "2i", 0.0539, 0.8803, 0.7152], ["H", "2i", 0.0824, 0.2604, 0.1099], ["H", "2i", 0.0883, 0.326, 0.7136], ["H", "2i", 0.2447, 0.9677, 0.8908], ["H", "2i", 0.2677, 0.8297, 0.4835], ["H", "2i", 0.2927, 0.3753, 0.4848], ["H", "2i", 0.3439, 0.1464, 0.6195], ["H", "2i", 0.3838, 0.6062, 0.3646], ["H", "2i", 0.4792, 0.5953, 0.9446], ["H", "2i", 0.4925, 0.3494, 0.2939], ["O", "2i", 0.0395, 0.8919, 0.1724], ["O", "2i", 0.2305, 0.7655, 0.0851], ["O", "2i", 0.3176, 0.9552, 0.3848], ["O", "2i", 0.3335, 0.1135, 0.7149], ["O", "2i", 0.3455, 0.2012, 0.474], ["O", "2i", 0.4576, 0.3519, 0.7904], ["N", "2i", 0.1777, 0.8831, 0.1274], ["N", "2i", 0.2452, 0.7236, 0.5147], ["N", "2i", 0.2604, 0.4834, 0.5126]], "relaxed_in": "r²SCAN+rVV10", "starting_structure": "a measured one from the Crystallography Open Database"}, "ground_state": {"method": "r²SCAN+rVV10", "program": "dft", "energy_above_hull_meV_per_atom": 289, "band_gap_eV": 2.85, "magnetic_order": "none"}, "notes_on_the_results": {"notes": ["Spin–orbit coupling doesn't change the gap in r²SCAN on this structure, and so is taken not to change HSE06's.", "The remaining notes are on the crystal's structure and ground state.", "Its volume ends 6% smaller than in the measured structure from which it began. The calculation leaves out thermal and zero-point expansion."]}, "run_times": {"this_property": ["HSE06 single point with band energies (70 atoms, 18 k-points, bands at 7 k-points): 43 s on 32 vCPUs (Intel Xeon).", "r²SCAN single point, 2 runs (70 atoms): 31 s (18 k-points) and 43 s (60 k-points) on 16 vCPUs (Intel Xeon).", "r²SCAN single point with band energies, 2 runs (70 atoms, 18 k-points): 73 s (bands at 96 k-points) and 94 s (bands at 95 k-points) on 16 vCPUs (Intel Xeon).", "r²SCAN+SOC single point with band energies (70 atoms, 18 k-points, with a search for the band edges over many further k-points): 59 s on 16 vCPUs (Intel Xeon).", "Together these used 1.7 vCPU-hours.", "Of these, the runs added for a study of the band edges with spin–orbit coupling (methods run: r²SCAN, r²SCAN+SOC) used 80 vCPU-minutes.", "A calculation may also rest on runs that weren't added for it."]}}